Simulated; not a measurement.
{"formula": "C4H12FeN10S4", "space_group": "P-1", "property": "Mössbauer parameters", "of": {"nucleus": "57Fe"}, "method": {"name": "r²SCAN+rVV10", "program": "dft", "known_error": "In our tests its isomer shifts missed 37 measured ones by 0.07 mm/s on average, and its splittings were typically a quarter off, but far more in FeSi, FeP and FeSe and where d orbitals are nearly degenerate."}, "notes": ["The parameters are for atoms at rest. Velocities are for the γ ray of 14.41 keV. The splitting has the sign of eQVzz, for the excited level's tabulated quadrupole moment Q of +160 mb (Stone, IAEA, INDC(NDS)-0833, 2021).", "The isomer shift is against α-iron, at room temperature, from the density at the nucleus by a straight line that is fitted to the measured shifts of 37 sites.", "The remaining notes are on the crystal's structure and ground state.", "In a crystal of molecules, the gap in r²SCAN+rVV10 was typically 35 to 45% narrower than by G₀W₀ in our tests."], "caution": "The crystal's structure or ground state is in some doubt; see the notes after the results.", "structure": {"cell": {"a": 5.164, "b": 7.783, "c": 8.396, "alpha": 78.96, "beta": 84.48, "gamma": 87.22}, "sites": [["Fe", "1a", 0, 0, 0], ["C", "2i", 0.1123, 0.8588, 0.6867], ["C", "2i", 0.3419, 0.6882, 0.1515], ["N", "2i", 0.0695, 0.6737, 0.5008], ["N", "2i", 0.093, 0.2207, 0.2293], ["N", "2i", 0.1986, 0.1728, 0.0818], ["N", "2i", 0.1951, 0.8102, 0.5458], ["N", "2i", 0.2143, 0.8103, 0.0965], ["H", "2i", -0.015, 0.7219, 0.3958], ["H", "2i", 0.1811, 0.3166, 0.2706], ["H", "2i", 0.2054, 0.58, 0.4784], ["H", "2i", 0.2126, 0.286, -0.0038], ["H", "2i", 0.3556, 0.864, 0.4787], ["H", "2i", 0.3851, 0.1269, 0.1006], ["S", "2i", 0.2612, 0.0185, 0.7558], ["S", "2i", 0.4682, 0.4748, 0.7725]], "relaxed_in": "r²SCAN+rVV10", "starting_structure": "a measured one from the Crystallography Open Database"}, "values": {"sites": {"Fe": {"isomer_shift_mm_per_s": 0.43, "quadrupole_splitting_mm_per_s": 0.92, "Vzz_1e21_V_per_m2": 5.09, "asymmetry": 0.73, "Vzz_axis": "at 90° to its shortest bond (to N)"}}}, "ground_state": {"method": "r²SCAN+rVV10", "program": "dft", "energy_above_hull_meV_per_atom": 222, "magnetic_order": "none"}, "notes_on_the_results": {"notes": ["By Löwdin's projections, Fe's d orbitals hold 6.74 electrons, and dxy + dx²−y² − (dxz + dyz)/2 − dz² is −0.08, with z along the axis of Vzz. These counts move charge from anions to cations, so they compare only between sites with like neighbours, and to about 0.03 electron. A positive imbalance makes Vzz more positive, but uneven p orbitals, which aren't counted, often outweigh it.", "The remaining notes are on the crystal's structure and ground state.", "Its volume ends 8% smaller than in the measured structure from which it began. The calculation leaves out thermal and zero-point expansion.", "An atom of Fe has a shortest bond of 1.90 Å, against 2.12 in the starting structure. So it may have ended in a lower spin state than the real crystal's, and then the structure, moments and gap aren't the real one's."]}, "run_times": {"this_property": ["r²SCAN+rVV10 single point with electric field gradients (31 atoms, 120 k-points): 16 s on 16 vCPUs (Intel Xeon).", "r²SCAN+rVV10 single point (31 atoms, 120 k-points): 32 s on 16 vCPUs (Intel Xeon).", "Together these used 13 vCPU-minutes."]}}